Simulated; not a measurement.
{"series": "A free film of polar orthorhombic (Pca2₁) ZrO2 with (011) faces, 8 layers of cations thick, at its crystal's own lattice, with n × (O replaced by NH) on each face of the cell", "what_changes": "the number n", "about": "These values are gathered from the members' own records, and the series may have further members that aren't given here. A pair of members is compared in the methods that have both. The methods disagree on it if two put it in opposite orders, each by more than any stated margin, and it's otherwise too close to tell if one is within that margin. Signs are counted likewise. A percentage is null where the mean size is within the margin. Agreement between methods doesn't show that they're right.", "quantities": [{"quantity": "the film's energy over the compound's usual crystal, against free NH3 and H2O at 0 K, in meV per cation", "methods_and_checks": ["Single points, in VASP unless another code is named, on r²SCAN+rVV10 structures that the learned potential PET-MAD searched, at 0 K with static nuclei. One-shot HSE06 is HSE06's energy and levels on r²SCAN+rVV10's orbitals, without self-consistency. It hasn't been checked against measurements. A search with twice the effort, from another seed, found a lower form, by over 0.02 J/m², in 3 of 34 films with an ending or moved ions that keep their phase. The largest gain was 0.09 J/m², or 8% of their mean surface energy. The records give the forms so found, but a film with no such start may have missed as much."], "members": [{"member": "n = 1", "note": "A film that we count as having left this phase is 0.33 J/m² lower in r²SCAN+rVV10. Its faces have over 11 μC/cm² of uncancelled charge. Any faces with which it leaves its phase are passed over, so its faces needn't be those that it has at other thicknesses. The bare film that its change counts from is only metastable, 0.37 J/m² over one that has left the phase, in r²SCAN+rVV10.", "r²SCAN+rVV10": 744.7, "r²SCAN": 691.8, "PBEsol": 641.7, "LDA": 695.9, "one-shot HSE06": 656.3, "HSE06": 656.1}, {"member": "n = 3", "note": "Its faces have over 11 μC/cm² of uncancelled charge. It may be partway to the tetragonal (P4₂/nmc) phase, whose crystal, turned and evenly strained, fits its middle better than its own does: the atoms are a root-mean-square 0.27 Å off, against 0.33. The bare film that its change counts from is only metastable, 0.37 J/m² over one that has left the phase, in r²SCAN+rVV10.", "r²SCAN+rVV10": 969.0, "r²SCAN": 923.8, "PBEsol": 855.5, "LDA": 918.4, "one-shot HSE06": 877.6, "HSE06": 877.2}], "agreement": {"margin": 3.0, "all methods": {"on_each_member's_sign": {"agree": 2, "disagree": 0}, "on_each_pair's_order": {"agree": 1, "disagree": 0}}, "r²SCAN against r²SCAN+rVV10": {"on_each_member's_sign": {"agree": 2, "disagree": 0}, "on_each_pair's_order": {"agree": 1, "disagree": 0}, "mean_difference": -49.1, "mean_absolute_difference_as_percent_of_the_mean_size": 5.7, "mean_absolute_difference_in_changes_between_members_as_percent_of_their_mean_size": 3.4}, "PBEsol against r²SCAN+rVV10": {"on_each_member's_sign": {"agree": 2, "disagree": 0}, "on_each_pair's_order": {"agree": 1, "disagree": 0}, "mean_difference": -108.0, "mean_absolute_difference_as_percent_of_the_mean_size": 12.6, "mean_absolute_difference_in_changes_between_members_as_percent_of_their_mean_size": 4.7}, "LDA against r²SCAN+rVV10": {"on_each_member's_sign": {"agree": 2, "disagree": 0}, "on_each_pair's_order": {"agree": 1, "disagree": 0}, "mean_difference": -49.7, "mean_absolute_difference_as_percent_of_the_mean_size": 5.8, "mean_absolute_difference_in_changes_between_members_as_percent_of_their_mean_size": 0.8}, "one-shot HSE06 against r²SCAN+rVV10": {"on_each_member's_sign": {"agree": 2, "disagree": 0}, "on_each_pair's_order": {"agree": 1, "disagree": 0}, "mean_difference": -89.9, "mean_absolute_difference_as_percent_of_the_mean_size": 10.5, "mean_absolute_difference_in_changes_between_members_as_percent_of_their_mean_size": 1.3}, "HSE06 against r²SCAN+rVV10": {"on_each_member's_sign": {"agree": 2, "disagree": 0}, "on_each_pair's_order": {"agree": 1, "disagree": 0}, "mean_difference": -90.2, "mean_absolute_difference_as_percent_of_the_mean_size": 10.5, "mean_absolute_difference_in_changes_between_members_as_percent_of_their_mean_size": 1.4}}}, {"quantity": "the film's gap, in eV", "methods_and_checks": ["Single points, in VASP unless another code is named, on r²SCAN+rVV10 structures that the learned potential PET-MAD searched, at 0 K with static nuclei. One-shot HSE06 is HSE06's energy and levels on r²SCAN+rVV10's orbitals, without self-consistency. The crystals' ionisation energies in HSE06, one-shot or self-consistent, against 9 from photoemission on oxides and GaN: 7% off on average (our mark is 10%), and 3 are too large in size; the changes between them are 71% off (mark 50%), and 24 of 27 go the right way. This missed our marks. A search with twice the effort, from another seed, found a lower form, by over 0.02 J/m², in 3 of 34 films with an ending or moved ions that keep their phase. The largest gain was 0.09 J/m², or 8% of their mean surface energy. The records give the forms so found, but a film with no such start may have missed as much. With hydrogen on the faces, the levels depend on which of several nearly tied arrangements is lowest. In 33 of our first 94 watered films with several forms, those within 0.1 eV of each other differed by over 0.5 eV in the vacuum's step, and by up to 1.9 eV, or 30% of an ionisation energy. One-shot gaps are wider than self-consistent ones by 10% in TiO2, 32% in CeO2, and within 5% of them in our other compounds that had both."], "members": [{"member": "n = 1", "note": "A film that we count as having left this phase is 0.33 J/m² lower in r²SCAN+rVV10. Its faces have over 11 μC/cm² of uncancelled charge. Any faces with which it leaves its phase are passed over, so its faces needn't be those that it has at other thicknesses. The bare film that its change counts from is only metastable, 0.37 J/m² over one that has left the phase, in r²SCAN+rVV10.", "r²SCAN+rVV10": 3.12, "one-shot HSE06": 4.23, "HSE06": 4.07}, {"member": "n = 3", "note": "Its faces have over 11 μC/cm² of uncancelled charge. It may be partway to the tetragonal (P4₂/nmc) phase, whose crystal, turned and evenly strained, fits its middle better than its own does: the atoms are a root-mean-square 0.27 Å off, against 0.33. The bare film that its change counts from is only metastable, 0.37 J/m² over one that has left the phase, in r²SCAN+rVV10.", "r²SCAN+rVV10": 3.1, "one-shot HSE06": 4.06, "HSE06": 3.8}], "agreement": {"margin": 0.05, "all methods": {"on_each_member's_sign": {"agree": 2, "disagree": 0}, "on_each_pair's_order": {"agree": 0, "disagree": 0, "too_close_to_tell": 1}}, "one-shot HSE06 against r²SCAN+rVV10": {"on_each_member's_sign": {"agree": 2, "disagree": 0}, "on_each_pair's_order": {"agree": 0, "disagree": 0, "too_close_to_tell": 1}, "mean_difference": 1.03, "mean_absolute_difference_as_percent_of_the_mean_size": 33.3, "mean_absolute_difference_in_changes_between_members_as_percent_of_their_mean_size": null}, "HSE06 against r²SCAN+rVV10": {"on_each_member's_sign": {"agree": 2, "disagree": 0}, "on_each_pair's_order": {"agree": 0, "disagree": 0, "too_close_to_tell": 1}, "mean_difference": 0.825, "mean_absolute_difference_as_percent_of_the_mean_size": 26.5, "mean_absolute_difference_in_changes_between_members_as_percent_of_their_mean_size": null}}}, {"quantity": "the energy of the change from the bare film, against free NH3 and H2O at 0 K, in eV for each (O replaced by NH)", "methods_and_checks": ["Single points, in VASP unless another code is named, on r²SCAN+rVV10 structures that the learned potential PET-MAD searched, at 0 K with static nuclei. One-shot HSE06 is HSE06's energy and levels on r²SCAN+rVV10's orbitals, without self-consistency. It hasn't been checked against measurements. A search with twice the effort, from another seed, found a lower form, by over 0.02 J/m², in 3 of 34 films with an ending or moved ions that keep their phase. The largest gain was 0.09 J/m², or 8% of their mean surface energy. The records give the forms so found, but a film with no such start may have missed as much."], "members": [{"member": "n = 1", "note": "A film that we count as having left this phase is 0.33 J/m² lower in r²SCAN+rVV10. Its faces have over 11 μC/cm² of uncancelled charge. Any faces with which it leaves its phase are passed over, so its faces needn't be those that it has at other thicknesses. The bare film that its change counts from is only metastable, 0.37 J/m² over one that has left the phase, in r²SCAN+rVV10.", "r²SCAN+rVV10": 1.105, "r²SCAN": 1.144, "PBEsol": 1.001, "LDA": 0.991, "one-shot HSE06": 1.05, "HSE06": 1.051}, {"member": "n = 3", "note": "Its faces have over 11 μC/cm² of uncancelled charge. It may be partway to the tetragonal (P4₂/nmc) phase, whose crystal, turned and evenly strained, fits its middle better than its own does: the atoms are a root-mean-square 0.27 Å off, against 0.33. The bare film that its change counts from is only metastable, 0.37 J/m² over one that has left the phase, in r²SCAN+rVV10.", "r²SCAN+rVV10": 0.966, "r²SCAN": 1.0, "PBEsol": 0.904, "LDA": 0.924, "one-shot HSE06": 0.94, "HSE06": 0.94}], "agreement": {"margin": 0.03, "all methods": {"on_each_member's_sign": {"agree": 2, "disagree": 0}, "on_each_pair's_order": {"agree": 1, "disagree": 0}}, "r²SCAN against r²SCAN+rVV10": {"on_each_member's_sign": {"agree": 2, "disagree": 0}, "on_each_pair's_order": {"agree": 1, "disagree": 0}, "mean_difference": 0.0365, "mean_absolute_difference_as_percent_of_the_mean_size": 3.5, "mean_absolute_difference_in_changes_between_members_as_percent_of_their_mean_size": 3.6}, "PBEsol against r²SCAN+rVV10": {"on_each_member's_sign": {"agree": 2, "disagree": 0}, "on_each_pair's_order": {"agree": 1, "disagree": 0}, "mean_difference": -0.083, "mean_absolute_difference_as_percent_of_the_mean_size": 8.0, "mean_absolute_difference_in_changes_between_members_as_percent_of_their_mean_size": 30.2}, "LDA against r²SCAN+rVV10": {"on_each_member's_sign": {"agree": 2, "disagree": 0}, "on_each_pair's_order": {"agree": 1, "disagree": 0}, "mean_difference": -0.078, "mean_absolute_difference_as_percent_of_the_mean_size": 7.5, "mean_absolute_difference_in_changes_between_members_as_percent_of_their_mean_size": 51.8}, "one-shot HSE06 against r²SCAN+rVV10": {"on_each_member's_sign": {"agree": 2, "disagree": 0}, "on_each_pair's_order": {"agree": 1, "disagree": 0}, "mean_difference": -0.0405, "mean_absolute_difference_as_percent_of_the_mean_size": 3.9, "mean_absolute_difference_in_changes_between_members_as_percent_of_their_mean_size": 20.9}, "HSE06 against r²SCAN+rVV10": {"on_each_member's_sign": {"agree": 2, "disagree": 0}, "on_each_pair's_order": {"agree": 1, "disagree": 0}, "mean_difference": -0.04, "mean_absolute_difference_as_percent_of_the_mean_size": 3.9, "mean_absolute_difference_in_changes_between_members_as_percent_of_their_mean_size": 20.1}}}, {"quantity": "the vacuum's level beside the polarisation's negative face, over that beside its positive one, in eV", "methods_and_checks": ["Single points, in VASP unless another code is named, on r²SCAN+rVV10 structures that the learned potential PET-MAD searched, at 0 K with static nuclei. One-shot HSE06 is HSE06's energy and levels on r²SCAN+rVV10's orbitals, without self-consistency. It hasn't been checked against measurements. A search with twice the effort, from another seed, found a lower form, by over 0.02 J/m², in 3 of 34 films with an ending or moved ions that keep their phase. The largest gain was 0.09 J/m², or 8% of their mean surface energy. The records give the forms so found, but a film with no such start may have missed as much. With hydrogen on the faces, the levels depend on which of several nearly tied arrangements is lowest. In 33 of our first 94 watered films with several forms, those within 0.1 eV of each other differed by over 0.5 eV in the vacuum's step, and by up to 1.9 eV, or 30% of an ionisation energy."], "members": [{"member": "n = 1", "note": "A film that we count as having left this phase is 0.33 J/m² lower in r²SCAN+rVV10. Its faces have over 11 μC/cm² of uncancelled charge. Any faces with which it leaves its phase are passed over, so its faces needn't be those that it has at other thicknesses. The bare film that its change counts from is only metastable, 0.37 J/m² over one that has left the phase, in r²SCAN+rVV10.", "r²SCAN+rVV10": 1.07, "r²SCAN": 1.07, "PBEsol": 0.98, "LDA": 1.0}, {"member": "n = 3", "note": "Its faces have over 11 μC/cm² of uncancelled charge. It may be partway to the tetragonal (P4₂/nmc) phase, whose crystal, turned and evenly strained, fits its middle better than its own does: the atoms are a root-mean-square 0.27 Å off, against 0.33. The bare film that its change counts from is only metastable, 0.37 J/m² over one that has left the phase, in r²SCAN+rVV10.", "r²SCAN+rVV10": 0.45, "r²SCAN": 0.46, "PBEsol": 0.39, "LDA": 0.4}], "agreement": {"margin": 0.05, "all methods": {"on_each_member's_sign": {"agree": 2, "disagree": 0}, "on_each_pair's_order": {"agree": 1, "disagree": 0}}, "r²SCAN against r²SCAN+rVV10": {"on_each_member's_sign": {"agree": 2, "disagree": 0}, "on_each_pair's_order": {"agree": 1, "disagree": 0}, "mean_difference": 0.005, "mean_absolute_difference_as_percent_of_the_mean_size": 0.7, "mean_absolute_difference_in_changes_between_members_as_percent_of_their_mean_size": 1.6}, "PBEsol against r²SCAN+rVV10": {"on_each_member's_sign": {"agree": 2, "disagree": 0}, "on_each_pair's_order": {"agree": 1, "disagree": 0}, "mean_difference": -0.075, "mean_absolute_difference_as_percent_of_the_mean_size": 9.9, "mean_absolute_difference_in_changes_between_members_as_percent_of_their_mean_size": 4.8}, "LDA against r²SCAN+rVV10": {"on_each_member's_sign": {"agree": 2, "disagree": 0}, "on_each_pair's_order": {"agree": 1, "disagree": 0}, "mean_difference": -0.06, "mean_absolute_difference_as_percent_of_the_mean_size": 7.9, "mean_absolute_difference_in_changes_between_members_as_percent_of_their_mean_size": 3.2}}}, {"quantity": "the polar shift in the film's middle, as a percentage of the crystal's", "methods_and_checks": ["Single points, in VASP unless another code is named, on r²SCAN+rVV10 structures that the learned potential PET-MAD searched, at 0 K with static nuclei. One-shot HSE06 is HSE06's energy and levels on r²SCAN+rVV10's orbitals, without self-consistency. It hasn't been checked against measurements. A search with twice the effort, from another seed, found a lower form, by over 0.02 J/m², in 3 of 34 films with an ending or moved ions that keep their phase. The largest gain was 0.09 J/m², or 8% of their mean surface energy. The records give the forms so found, but a film with no such start may have missed as much. With hydrogen on the faces, the levels depend on which of several nearly tied arrangements is lowest. In 33 of our first 94 watered films with several forms, those within 0.1 eV of each other differed by over 0.5 eV in the vacuum's step, and by up to 1.9 eV, or 30% of an ionisation energy."], "members": [{"member": "n = 1", "note": "A film that we count as having left this phase is 0.33 J/m² lower in r²SCAN+rVV10. Its faces have over 11 μC/cm² of uncancelled charge. Any faces with which it leaves its phase are passed over, so its faces needn't be those that it has at other thicknesses. The bare film that its change counts from is only metastable, 0.37 J/m² over one that has left the phase, in r²SCAN+rVV10.", "r²SCAN+rVV10": 36.0}, {"member": "n = 3", "note": "Its faces have over 11 μC/cm² of uncancelled charge. It may be partway to the tetragonal (P4₂/nmc) phase, whose crystal, turned and evenly strained, fits its middle better than its own does: the atoms are a root-mean-square 0.27 Å off, against 0.33. The bare film that its change counts from is only metastable, 0.37 J/m² over one that has left the phase, in r²SCAN+rVV10.", "r²SCAN+rVV10": 38.0}]}]}